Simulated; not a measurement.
{"formula": "La4BiSe2S", "space_group": "Imma", "property": "band gap", "method": {"name": "HSE06, without phonons or spin–orbit coupling", "program": "dft", "known_error": "In our tests HSE06 closed several narrow gaps, of up to 0.3 eV, and an optical one of 0.75 eV. A zero can also be false where the real crystal has a lower symmetry."}, "notes": ["The calculation keeps the crystal's symmetry, so it could miss a gap that needs orbitals or charges to order, or atoms to pair."], "structure": {"cell": {"a": 8.731, "b": 8.744, "c": 12.363}, "sites": [["La", "8h", 0, 0.0102, 0.7428], ["La", "8i", 0.2347, 0.25, 0.5057], ["Bi", "4a", 0, 0, 0], ["Se", "4b", 0, 0, 0.5], ["Se", "4c", 0.25, 0.25, 0.25], ["S", "4d", 0.25, 0.25, 0.75]], "relaxed_in": "r²SCAN+rVV10", "starting_structure": "a calculated one from the Alexandria database"}, "values": {"band_gap_eV": 0.0, "band_gap_with_spin_orbit_eV": null}, "ground_state": {"method": "r²SCAN+rVV10", "program": "dft", "energy_above_hull_meV_per_atom": 54, "band_gap_eV": 0.0, "band_gap_with_spin_orbit_eV": 0.0, "magnetic_order": "none"}, "notes_on_the_results": {"notes": ["HSE06 with spin–orbit coupling wasn't run, since so plain a metal would have no gap with it either."]}, "run_times": {"this_property": ["HSE06 single point with band energies (16 atoms, 3×3×3 k-mesh, bands at 10 k-points): 43 s on 16 vCPUs (AMD EPYC)."]}}